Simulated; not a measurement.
{"formula": "CePt3Si", "space_group": "P4mm", "property": "Bader charges", "method": {"name": "r²SCAN, with Bader's analysis of the density", "program": "our DFT code", "known_error": "In our tests on over 100 crystals, our DFT code's and VASP's mean charges of an element differed by 0.01 e in the median, and by about 0.3 e at most, in perchlorates, where our DFT code's match a calculation with all the electrons."}, "notes": ["Sites are numbered by element in the order of the structure's list, and are given only where an element's atoms differ by 0.05 e or more.", "A Bader charge is not an oxidation state: in a salt it's usually smaller, and in an alloy it also counts how the atoms share the space.", "Our own script averages the atoms' charges, and gives any maximum of the density on a bond between two like atoms of a non-metal or metalloid to those atoms.", "Electrons between the atoms, as in an electride, count as an atom's unless the density has a maximum there.", "The values leave out spin–orbit coupling.", "The remaining notes are on the crystal's structure and ground state.", "r²SCAN leaves the 4f electron of trivalent Ce at the Fermi level, which can make an insulator a metal. A partly filled 4f shell has several states in r²SCAN, and a calculation can end in one that is up to 0.1 eV per atom above the lowest.", "r²SCAN can give a metal moments that are too large, or that the real one lacks, and can choose the wrong order."], "caution": "The crystal's structure or ground state is in some doubt; see the notes after the results.", "values": {"mean_charges_e": {"Ce": 1.72, "Pt": -1.09, "Si": 1.56}, "charges_of_unlike_sites_e": {"Pt1": -1.33, "Pt2": -0.97}, "mean_basin_volumes_Å3": {"Ce": 18.7, "Pt": 21.4, "Si": 8.7}}, "structure": {"cell": {"a": 4.091, "c": 5.48}, "sites": [["Ce", "1a", 0, 0, 0], ["Pt", "1b", 0.5, 0.5, 0.1402], ["Pt", "2c", 0.5, 0, 0.4946], ["Si", "1b", 0.5, 0.5, 0.7203]], "relaxed_in": "r²SCAN", "starting_structure": "a calculated one from the Materials Project"}, "ground_state": {"method": "r²SCAN", "program": "our DFT code", "energy_above_hull_meV_per_atom": 0, "magnetic_order": "antiferromagnetic", "kind_of_order_is_decided_in_this_method": false}, "notes_on_the_results": {"notes": ["The remaining notes are on the crystal's structure and ground state.", "The magnetic order is undecided, since the lowest states are too close to rank with confidence."]}, "run_times": {"this_property": ["Our DFT code, r²SCAN single point with Bader charges (20 atoms, 288 k-points, spin-polarised): 3.4 min on 16 vCPUs (Intel Xeon)."]}}